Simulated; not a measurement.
{"formula": "Pb4O2SBr2", "space_group": "C2/m", "property": "band gap", "method": {"name": "HSE06, without phonons or spin–orbit coupling, but for the values that name the coupling", "program": "dft", "known_error": "In our tests on ten halides of Tl or Pb, HSE06 without spin–orbit coupling missed the measured gap by 0.3 eV on average, either way."}, "notes": ["The change that spin–orbit coupling makes to the gap is from HSE06 made self-consistent with it.", "In our tests on five halides of Tl or Pb, HSE06's gap with the coupling was 0.4 to 1.0 eV narrower than the measured one.", "Coordinates of k are in the reciprocal axes of the conventional cell."], "values": {"band_gap_eV": 2.41, "gap_type": "indirect", "valence_top_at": "zone-boundary point k = (1, 0, 0)", "conduction_bottom_at": "Γ", "least_direct_gap_eV": 2.44, "least_direct_gap_at": "Γ", "band_gap_with_spin_orbit_eV": 2.16, "gap_type_with_spin_orbit": "indirect, but nearly direct", "least_direct_gap_with_spin_orbit_eV": 2.18}, "structure": {"cell": {"a": 15.746, "b": 4.001, "c": 7.591, "beta": 108.3}, "sites": [["Pb", "4i", 0.2102, 0, 0.1627], ["Pb", "4i", 0.4614, 0, 0.2306], ["O", "4i", 0.323, 0, 0.0249], ["S", "2a", 0, 0, 0], ["Br", "4i", 0.134, 0, 0.5638]], "relaxed_in": "r²SCAN+rVV10", "starting_structure": "a calculated one from the Alexandria database"}, "ground_state": {"method": "r²SCAN+rVV10", "program": "dft", "energy_above_hull_meV_per_atom": 5, "band_gap_eV": 2.06, "band_gap_with_spin_orbit_eV": 1.76, "magnetic_order": "none"}, "run_times": {"this_property": ["HSE06 single point with band energies, 2 runs (9 atoms): 7 s (16 k-points, bands at 1 k-point) and 20 s (48 k-points, bands at 4 k-points) on 16 vCPUs (Intel Xeon).", "HSE06+SOC single point with band energies (9 atoms, 16 k-points, bands at 1 k-point): 41 s on 16 vCPUs (Intel Xeon).", "Together these used 18 vCPU-minutes."]}}